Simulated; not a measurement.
{"subject": "Diffusion of Br along the Σ5 (310)[001] symmetric tilt boundary of Mo (bcc)", "series": ["Solutes and the host's own atoms diffusing along the Σ5 (310)[001] symmetric tilt boundary of Mo (bcc), in which the moving element changes", "Diffusion of Br along grain boundaries of Mo (bcc), in which the boundary changes", "Diffusion of Br along the Σ5 (310)[001] symmetric tilt boundary of metals, in which the host changes"], "method": "Plane-wave PAW r²SCAN, at a cutoff of 450 eV, with no spin–orbit coupling, zero-point energy, tunnelling or entropy. The periodic cell has 130 sites and one defect, 9.3 Å from its images. Its size is fixed, as are the atoms at its second boundary, 13.2 Å away. The perfect crystal's cell has 128 sites, and meshes that are about as dense. A learned potential proposed the defect's forms and the hops between them, some of several atoms at once, within about 4.5 Å of the boundary. An optimiser of ours then relaxed on r²SCAN's forces the forms that might be lowest, and the forms and saddles of the lowest routes, aiming at 0.03 eV/Å, on 5 k-points and with a Gaussian smearing of 0.25 eV. Those runs had no spin. Hops in which atoms pass from site to site in a ring round the cell were left out. Each relaxed hop was traced from end to end, in steps that move no atom by more than about 1 Å, so a short one may have no points but its ends and its top. No frequencies were calculated. Each energy is a single point on 26 k-points, with a search for lower electronic states, extrapolated from a smearing of 0.15 eV. There the program solves a few k-points and interpolates to the rest, and the search's trials take a coarser mesh. The other methods are such single points on r²SCAN's deciding structures, on 26 k-points, scaled to their own volume of Mo: PBEsol (300 eV, lengths × 0.9932) and RPBE (300 eV, lengths × 1.008). Lengths, charges and moments are r²SCAN's. A route is a chain of hops that carries Br on without end, at least partly along the named direction, and its migration barrier is its highest point over that defect's lowest form. A guest and its vacancy or extra atom travel together, within about half the cell's width, so routes on which they part are left out. Each activation energy counts from the lowest state in its own cell, so where the boundary binds the mover it can have a higher one than the crystal and still carry more. An activation energy adds the cost of forming that defect from the lowest state of Br in the same cell, with the host's atoms taken from or given to the perfect crystal.", "known_errors": "In random cases without a gap, a second search, twice as hard and on another potential, changed the easiest direction's value by 0.03 eV on average (2% of the mean value), and by over 0.1 eV in 4 of 32, and the other direction's by 0.02 eV on average (1% of the mean value), and by over 0.1 eV in 3 of 32. In tests, mostly of metals' grain boundaries, a new search in a cell of about twice the area changed the easiest direction's value by 0.15 eV on average (8% of the mean value), and by over 0.1 eV in 7 of 12, and the other direction's by 0.13 eV on average (6% of the mean value), and by over 0.1 eV in 3 of 11. One ordered boundary or interface at 0 K isn't a real one, which is more disordered and has many routes.", "lab_check": "This sort missed its lab check, of activation energies in metals. Differences between guests in one metal were off by 0.41 eV, or 148% of their measured size. Differences between metals' self-diffusion were off by 0.50 eV, or 54% of their measured size. Most guests' measurements are of the triple product, which includes segregation, and were compared with the route's top over the guest in the perfect crystal. The median of three of our higher-energy boundaries stood for a polycrystal. Each was taken in its easiest direction, though a real polycrystal needs the harder ones too.", "clean_boundary": {"method": "r²SCAN", "crystal": "bcc", "sigma": 5, "disorientation_deg": 36.87, "energy_J_m2": 1.835, "excess_volume_A": 0.24, "work_of_separation_J_m2": 4.91, "roomiest_hole_radius_A": 2.19, "roomiest_hole_radius_in_the_bulk_A": 1.76, "repeat_in_coincidence_cells": 1, "found_by": "A search of 1,734 trials on interatomic potentials, ranked by the learned PET-MAD, varied the grains' slide, the boundary's number of atoms and its repeat, at the crystal's composition. r²SCAN relaxed the lowest candidates, and this is the lowest of those that ended soundly, or the simplest that ties with it."}, "in_the_perfect_crystal": [{"defect": "Br on a site", "searched": {"PET-MAD": {"starts": 5, "forms": 1}, "r²SCAN": {"forms": 1}}, "forms": [{"form": "A", "Br": {"neighbours_A": {"Mo": [2.75, 2.75, 2.75, 2.75, 2.75, 2.75, 2.75, 2.76, 3.2, 3.2, 3.2, 3.2, 3.2, 3.2]}, "next_atom_beyond_those_A": 4.45, "Voronoi_volume_A3": 16.1, "from_the_nearest_Mo_site_A": 0.0, "Bader_charge_e": -0.71}, "over_the_lowest_form_eV": {"r²SCAN": 0.0}}], "lowest_form_over_the_lowest_state_of_Br_here_eV": {"r²SCAN": 0.0, "PBEsol": 0.0, "RPBE": 0.0}}, {"defect": "Br in place of Mo, with one Mo vacancy", "searched": {"PET-MAD": {"starts": 25, "forms": 6, "paths": 17}, "r²SCAN": {"forms": 2, "paths": 1}}, "forms": [{"form": "A", "Br": {"neighbours_A": {"Mo": [2.66, 2.67, 2.67, 2.67, 2.67, 2.68]}, "next_atom_beyond_those_A": 3.44, "Voronoi_volume_A3": 19.8, "from_the_nearest_Mo_site_A": 1.34, "Bader_charge_e": -0.66}, "emptiest_Mo_site_before_it_was_emptied": {"neighbours_A": {"Mo": [2.73, 2.73, 2.73, 2.73, 2.73, 2.73, 2.73, 2.73, 3.15, 3.15, 3.15, 3.15, 3.15, 3.15]}, "next_atom_beyond_those_A": 4.46, "Voronoi_volume_A3": 15.6}, "nearest_atom_to_that_site_now_A": 1.38, "Br_to_that_A": 1.38, "over_the_lowest_form_eV": {"r²SCAN": 0.0}}, {"form": "B", "Br": {"neighbours_A": {"Mo": [2.68, 2.69, 2.74, 2.75, 2.77, 2.77, 2.84, 2.85, 3.11, 3.13, 3.19, 3.2, 3.26, 3.28]}, "next_atom_beyond_those_A": 4.39, "Voronoi_volume_A3": 16.2, "from_the_nearest_Mo_site_A": 0.11, "Bader_charge_e": -0.71}, "emptiest_Mo_site_before_it_was_emptied": {"neighbours_A": {"Mo": [2.73, 2.73, 2.73, 2.73, 2.73, 2.73, 2.73, 2.73, 3.15, 3.15, 3.15, 3.15, 3.15, 3.15]}, "next_atom_beyond_those_A": 4.46, "Voronoi_volume_A3": 15.6}, "nearest_atom_to_that_site_now_A": 2.7, "Br_to_that_A": 4.35, "over_the_lowest_form_eV": {"r²SCAN": 1.41}}], "lowest_form_over_the_lowest_state_of_Br_here_eV": {"r²SCAN": 1.67, "PBEsol": 1.96, "RPBE": 1.62}, "main_hops": [{"hop": 1, "between_forms": ["A", "B"], "atoms_that_move_A": [["Mo", 2.73], ["Br", 1.29]], "Br_at_the_top": {"neighbours_A": {"Mo": [2.6, 2.61, 2.64, 2.66, 2.83, 2.96, 2.97, 2.98, 3.05, 3.06]}, "next_atom_beyond_those_A": 3.35, "Voronoi_volume_A3": 17.0, "Bader_charge_e": -0.68}, "top_over_its_two_ends_eV": {"r²SCAN": [2.3, 0.89]}, "top_over_the_lowest_form_eV": {"r²SCAN": 2.3}}], "lowest_route_in_any_direction": {"hops_in_a_repeat": 4, "repeat_A": 3.15, "highest_hop": 1, "migration_barrier_eV": {"r²SCAN": 2.3, "PBEsol": 2.03, "RPBE": 2.01}}}, {"defect": "Br as an interstitial, or on a site beside an interstitial Mo atom", "searched": {"PET-MAD": {"starts": 65, "forms": 6, "paths": 272}, "r²SCAN": {"forms": 2, "paths": 1, "further_tops_looked_at": 6}}, "forms": [{"form": "A", "Br": {"neighbours_A": {"Mo": [2.25, 2.28, 2.28, 2.5, 2.53]}, "next_atom_beyond_those_A": 3.05, "Voronoi_volume_A3": 13.8, "from_the_nearest_Mo_site_A": 1.34, "Bader_charge_e": -0.8}, "host_atoms_well_off_their_sites": 1, "over_the_lowest_form_eV": {"r²SCAN": 0.0}}, {"form": "B", "Br": {"neighbours_A": {"Mo": [2.26, 2.26, 2.3, 2.3]}, "next_atom_beyond_those_A": 2.79, "Voronoi_volume_A3": 13.5, "from_the_nearest_Mo_site_A": 1.66, "Bader_charge_e": -0.8}, "over_the_lowest_form_eV": {"r²SCAN": 0.07}}], "lowest_form_over_the_lowest_state_of_Br_here_eV": {"r²SCAN": 5.1, "PBEsol": 5.25, "RPBE": 4.87}, "main_hops": [{"hop": 1, "between_forms": ["B", "A"], "atoms_that_move_A": [["Br", 0.79]], "Br_at_the_top": {"neighbours_A": {"Mo": [2.26, 2.27, 2.29, 2.31]}, "next_atom_beyond_those_A": 2.79, "Voronoi_volume_A3": 13.5, "Bader_charge_e": -0.79}, "top_over_its_two_ends_eV": {"r²SCAN": [-0.01, 0.06]}, "top_over_the_lowest_form_eV": {"r²SCAN": 0.06}}], "lowest_route_in_any_direction": {"hops_in_a_repeat": 8, "repeat_A": 3.15, "highest_hop": 1, "migration_barrier_eV": {"r²SCAN": 0.06, "PBEsol": 0.12, "RPBE": 0.09}}}], "at_the_boundary": [{"defect": "Br on a site", "searched": {"PET-MAD": {"starts": 21, "forms": 5}, "r²SCAN": {"forms": 1}}, "forms": [{"form": "A", "Br": {"height_A": 0.15, "neighbours_A": {"Mo": [2.58, 2.65, 2.67, 2.67, 2.76, 2.88, 3.03, 3.06, 3.23, 3.26]}, "next_atom_beyond_those_A": 3.4, "Voronoi_volume_A3": 17.9, "from_the_nearest_Mo_site_A": 0.46, "Bader_charge_e": -0.7}, "over_the_lowest_form_eV": {"r²SCAN": 0.0}}], "lowest_form_over_the_lowest_state_of_Br_here_eV": {"r²SCAN": 0.0, "PBEsol": 0.0, "RPBE": 0.0}}, {"defect": "Br in place of Mo, with one Mo vacancy", "not_calculated": "The learned potential put this defect's forms, and any routes that it found, over 1 eV above another's."}, {"defect": "Br as an interstitial, or on a site beside an interstitial Mo atom", "searched": {"PET-MAD": {"starts": 141, "forms": 37, "paths": 225}, "r²SCAN": {"forms": 4, "paths": 3, "further_tops_looked_at": 4}}, "forms": [{"form": "A", "Br": {"height_A": 0.0, "neighbours_A": {"Mo": [2.45, 2.45, 2.47, 2.47, 2.5, 2.51, 2.91, 2.92]}, "next_atom_beyond_those_A": 3.59, "Voronoi_volume_A3": 14.4, "from_the_nearest_Mo_site_A": 2.05, "Bader_charge_e": -0.85}, "over_the_lowest_form_eV": {"r²SCAN": 0.0}}, {"form": "B", "Br": {"height_A": 0.0, "neighbours_A": {"Mo": [2.45, 2.45, 2.47, 2.47, 2.5, 2.51, 2.91, 2.91]}, "next_atom_beyond_those_A": 3.59, "Voronoi_volume_A3": 14.4, "from_the_nearest_Mo_site_A": 2.05, "Bader_charge_e": -0.85}, "over_the_lowest_form_eV": {"r²SCAN": 0.0}}, {"form": "C", "Br": {"height_A": 0.96, "neighbours_A": {"Mo": [2.43, 2.49, 2.5, 2.5, 2.55, 2.66, 2.72]}, "next_atom_beyond_those_A": 3.22, "Voronoi_volume_A3": 15.2, "from_the_nearest_Mo_site_A": 1.44, "Bader_charge_e": -0.82}, "host_atoms_well_off_their_sites": 1, "over_the_lowest_form_eV": {"r²SCAN": 0.06}}], "lowest_form_over_the_lowest_state_of_Br_here_eV": {"r²SCAN": 1.06, "PBEsol": 0.99, "RPBE": 1.02}, "main_hops": [{"hop": 1, "between_forms": ["B", "C"], "atoms_that_move_A": [["Br", 3.08], ["Mo", 1.22]], "Br_at_the_top": {"height_A": 0.79, "neighbours_A": {"Mo": [2.46, 2.47, 2.51, 2.53, 2.55, 2.67, 2.93]}, "next_atom_beyond_those_A": 3.26, "Voronoi_volume_A3": 15.6, "Bader_charge_e": -0.77}, "top_over_its_two_ends_eV": {"r²SCAN": [0.63, 0.57]}, "top_over_the_lowest_form_eV": {"r²SCAN": 0.63}}], "lowest_route_along_[001]": {"hops_in_a_repeat": 3, "repeat_A": {"[001]": 1.58, "[1-30]": 4.98}, "highest_hop": 1, "migration_barrier_eV": {"r²SCAN": 0.63, "PBEsol": 0.52, "RPBE": 0.53}}, "lowest_route_along_[1-30]": {"hops_in_a_repeat": 3, "repeat_A": {"[001]": 1.58, "[1-30]": 4.98}, "highest_hop": 1, "migration_barrier_eV": {"r²SCAN": 0.63, "PBEsol": 0.52, "RPBE": 0.53}}}], "result": {"in the perfect crystal": {"carried_in_r²SCAN_by": "Br in place of Mo, with one Mo vacancy", "activation_energy_eV": {"r²SCAN": 3.97, "PBEsol": 3.99, "RPBE": 3.63}}, "along [001]": {"carried_in_r²SCAN_by": "Br as an interstitial, or on a site beside an interstitial Mo atom", "activation_energy_eV": {"r²SCAN": 1.68, "PBEsol": 1.51, "RPBE": 1.55}}, "along [1-30]": {"carried_in_r²SCAN_by": "Br as an interstitial, or on a site beside an interstitial Mo atom", "activation_energy_eV": {"r²SCAN": 1.68, "PBEsol": 1.51, "RPBE": 1.55}}, "segregation_energy_eV_negative_if_bound": {"r²SCAN": -1.56, "PBEsol": -1.25, "RPBE": -1.32}, "easiest_top_over_the_lowest_state_in_the_perfect_crystal_eV": {"r²SCAN": 0.12, "PBEsol": 0.26, "RPBE": 0.22}, "easiest_direction_less_the_perfect_crystal_eV": {"r²SCAN": -2.29, "PBEsol": -2.48, "RPBE": -2.08}, "agreement": "The methods agree on the sign. In r²SCAN, PBEsol and RPBE the activation energy is lower along the boundary. They span 0.40 eV, or 16% of the largest.", "with_the_segregation_energy_counted": {"about": "That difference plus the segregation energy is the change in the activation energy of the flux of Br, while it's dilute and in equilibrium with the perfect crystal. A strongly bound one soon fills its sites, and then gains less.", "easiest_direction_less_the_perfect_crystal_eV": {"r²SCAN": -3.85, "PBEsol": -3.73, "RPBE": -3.41}, "agreement": "The methods agree on the sign. In r²SCAN, PBEsol and RPBE that flux has a lower activation energy along the boundary. They span 0.44 eV, or 11% of the largest."}, "log10_rates": {"about": "The common logarithm of (kT/h) exp(−E/kT), per second, with that activation energy as E. The prefactor is assumed, and entropies and correlation are left out, so it may be off by a few powers of ten.", "at_100_C": {"easiest direction": {"r²SCAN": -9.8, "PBEsol": -7.5, "RPBE": -8.0, "spread": 2.3}, "perfect crystal": {"r²SCAN": -40.7, "PBEsol": -41.0, "RPBE": -36.1, "spread": 4.9}}, "at_400_C": {"easiest direction": {"r²SCAN": 0.6, "PBEsol": 1.8, "RPBE": 1.5, "spread": 1.2}, "perfect crystal": {"r²SCAN": -16.6, "PBEsol": -16.7, "RPBE": -14.0, "spread": 2.7}}}}, "structures": {"of": "Br as an interstitial, or on a site beside an interstitial Mo atom, at the boundary, relaxed in r²SCAN", "cell_A": [[7.8769, 4.9818, 0.0], [-7.8769, 4.9818, 0.0], [0.0, 0.0, 26.3914]], "boundary_at_z_A": 13.2, "symbols": "Mo Mo Mo Mo Mo Mo Mo Mo Mo Mo Mo Mo Mo Mo Mo Mo Mo Mo Mo Mo Mo Mo Mo Mo Mo Mo Mo Mo Mo Mo Mo Mo Mo Mo Mo Mo Mo Mo Mo Mo Mo Mo Mo Mo Mo Mo Mo Mo Mo Mo Mo Mo Mo Mo Mo Mo Mo Mo Mo Mo Mo Mo Mo Mo Mo Mo Mo Mo Mo Mo Mo Mo Mo Mo Mo Mo Mo Mo Mo Mo Mo Mo Mo Mo Mo Mo Mo Mo Mo Mo Mo Mo Mo Mo Mo Mo Mo Mo Mo Mo Mo Mo Mo Mo Mo Mo Mo Mo Mo Mo Mo Mo Mo Mo Mo Mo Mo Mo Mo Mo Mo Mo Mo Mo Mo Mo Mo Mo Mo Mo Br", "lowest_form_A": [[-3.15, 9.43, 0.0], [-3.57, 6.48, 1.19], [-2.73, 6.48, 25.2], [0.0, 9.43, 0.0], [-0.42, 6.48, 1.19], [0.42, 6.48, 25.2], [1.58, 4.44, 0.0], [1.15, 1.5, 1.19], [2.0, 1.5, 25.2], [3.15, 9.43, 0.0], [2.73, 6.48, 1.19], [3.57, 6.48, 25.2], [6.3, 9.43, 0.0], [5.88, 6.48, 1.19], [6.72, 6.48, 25.2], [-1.9, 8.48, 2.1], [-1.92, 5.47, 3.09], [-3.49, 7.48, 4.09], [-1.92, 9.46, 5.07], [-1.92, 6.48, 6.05], [-3.5, 8.48, 7.05], [-3.5, 5.48, 8.03], [-1.93, 7.46, 9.03], [-0.38, 9.45, 10.02], [-3.46, 6.44, 10.98], [-2.06, 8.42, 12.0], [-1.48, 5.59, 13.21], [-1.17, 8.45, 14.44], [-2.78, 6.49, 15.4], [-2.81, 9.48, 16.35], [-1.23, 7.48, 17.37], [-2.8, 5.48, 18.36], [-2.8, 8.48, 19.34], [-1.23, 6.48, 20.34], [-1.23, 9.46, 21.33], [-2.81, 7.48, 22.3], [-4.38, 5.47, 23.3], [-1.25, 8.48, 24.3], [1.25, 8.48, 2.09], [1.23, 5.47, 3.09], [-0.34, 7.48, 4.09], [1.23, 9.46, 5.06], [1.23, 6.48, 6.06], [-0.35, 8.47, 7.05], [-0.35, 5.48, 8.05], [1.23, 7.48, 9.03], [2.8, 9.47, 10.05], [-0.33, 6.49, 11.04], [1.12, 8.45, 12.0], [1.58, 5.55, 13.2], [2.04, 8.46, 14.4], [0.37, 6.49, 15.36], [0.36, 9.47, 16.34], [1.93, 7.48, 17.36], [0.35, 5.49, 18.35], [0.35, 8.48, 19.33], [1.92, 6.48, 20.34], [1.92, 9.46, 21.33], [0.34, 7.48, 22.3], [-1.23, 5.47, 23.3], [1.9, 8.48, 24.3], [2.83, 3.5, 2.09], [2.81, 0.49, 3.09], [1.24, 2.5, 4.09], [2.81, 4.48, 5.07], [2.81, 1.49, 6.05], [1.23, 3.5, 7.05], [1.23, 0.49, 8.01], [2.81, 2.5, 9.0], [4.38, 4.51, 10.03], [1.19, 1.45, 10.81], [2.81, 3.59, 11.89], [3.62, 0.48, 13.39], [3.59, 3.55, 14.44], [1.96, 1.45, 15.58], [1.93, 4.52, 16.37], [3.51, 2.49, 17.38], [1.93, 0.49, 18.39], [1.92, 3.5, 19.34], [3.5, 1.5, 20.34], [3.5, 4.49, 21.33], [1.92, 2.5, 22.3], [0.34, 0.49, 23.3], [3.47, 3.5, 24.3], [4.41, 8.48, 2.1], [4.38, 5.47, 3.09], [2.81, 7.48, 4.09], [4.39, 9.46, 5.07], [4.38, 6.48, 6.05], [2.8, 8.48, 7.06], [2.8, 5.49, 8.04], [4.38, 7.47, 9.02], [5.96, 9.48, 10.04], [2.79, 6.49, 11.03], [4.32, 8.45, 11.96], [4.64, 5.6, 13.18], [5.22, 8.43, 14.4], [3.48, 6.5, 15.35], [3.54, 9.45, 16.37], [5.08, 7.47, 17.36], [3.5, 5.49, 18.34], [3.5, 8.47, 19.34], [5.07, 6.48, 20.34], [5.07, 9.46, 21.33], [3.49, 7.48, 22.3], [1.92, 5.47, 23.3], [5.05, 8.48, 24.3], [7.56, 8.48, 2.09], [7.53, 5.47, 3.09], [5.96, 7.48, 4.09], [7.54, 9.47, 5.07], [7.53, 6.48, 6.05], [5.95, 8.48, 7.05], [5.95, 5.48, 8.04], [7.52, 7.47, 9.01], [9.1, 9.49, 10.02], [5.93, 6.48, 10.99], [7.44, 8.53, 11.96], [7.41, 5.45, 12.99], [8.22, 8.58, 14.5], [6.62, 6.45, 15.4], [6.65, 9.5, 16.36], [8.22, 7.48, 17.39], [6.66, 5.49, 18.36], [6.65, 8.48, 19.34], [8.22, 6.48, 20.34], [8.22, 9.47, 21.33], [6.64, 7.48, 22.3], [5.07, 5.47, 23.3], [8.2, 8.48, 24.3], [1.58, 1.85, 13.2]], "top_of_the_easiest_route_A": [[-3.15, 9.43, 0.0], [-3.57, 6.48, 1.19], [-2.73, 6.48, 25.2], [0.0, 9.43, 0.0], [-0.42, 6.48, 1.19], [0.42, 6.48, 25.2], [1.58, 4.44, 0.0], [1.15, 1.5, 1.19], [2.0, 1.5, 25.2], [3.15, 9.43, 0.0], [2.73, 6.48, 1.19], [3.57, 6.48, 25.2], [6.3, 9.43, 0.0], [5.88, 6.48, 1.19], [6.72, 6.48, 25.2], [-1.88, 8.46, 2.09], [-1.89, 5.43, 3.09], [-3.45, 7.43, 4.08], [-1.86, 9.4, 5.06], [-1.85, 6.39, 6.05], [-3.42, 8.37, 7.01], [-3.4, 5.38, 8.06], [-1.78, 7.32, 9.02], [-0.2, 9.37, 9.96], [-3.32, 6.3, 11.04], [-1.62, 8.41, 11.89], [-1.56, 5.77, 13.26], [-1.31, 8.59, 14.4], [-2.95, 6.63, 15.37], [-2.92, 9.6, 16.36], [-1.33, 7.59, 17.36], [-2.9, 5.6, 18.36], [-2.88, 8.57, 19.34], [-1.31, 6.55, 20.34], [-1.29, 9.53, 21.32], [-2.86, 7.53, 22.31], [-4.41, 5.5, 23.3], [-1.28, 8.5, 24.3], [1.27, 8.46, 2.09], [1.26, 5.43, 3.09], [-0.29, 7.43, 4.09], [1.29, 9.4, 5.07], [1.3, 6.4, 6.06], [-0.26, 8.37, 7.04], [-0.26, 5.36, 8.06], [1.33, 7.36, 9.04], [2.88, 9.38, 10.04], [-0.2, 6.28, 11.04], [1.2, 8.39, 12.0], [1.79, 5.93, 13.34], [1.86, 8.62, 14.46], [0.23, 6.63, 15.36], [0.22, 9.6, 16.38], [1.82, 7.59, 17.37], [0.26, 5.6, 18.36], [0.27, 8.56, 19.34], [1.84, 6.55, 20.34], [1.86, 9.53, 21.33], [0.29, 7.53, 22.31], [-1.26, 5.51, 23.3], [1.87, 8.5, 24.3], [2.84, 3.48, 2.09], [2.84, 0.45, 3.09], [1.28, 2.45, 4.1], [2.86, 4.42, 5.06], [2.87, 1.42, 6.07], [1.3, 3.4, 7.06], [1.33, 0.41, 8.04], [2.93, 2.38, 9.05], [4.53, 4.35, 9.81], [1.38, 1.36, 11.0], [3.76, 3.67, 12.05], [3.16, 0.66, 13.23], [3.32, 3.62, 14.56], [1.78, 1.6, 15.39], [1.81, 4.64, 16.41], [3.4, 2.6, 17.39], [1.83, 0.6, 18.35], [1.84, 3.58, 19.35], [3.42, 1.57, 20.34], [3.43, 4.55, 21.32], [1.87, 2.55, 22.31], [0.31, 0.52, 23.3], [3.44, 3.52, 24.3], [4.42, 8.46, 2.1], [4.41, 5.44, 3.08], [2.86, 7.43, 4.09], [4.44, 9.41, 5.08], [4.45, 6.41, 6.05], [2.88, 8.39, 7.06], [2.87, 5.39, 8.0], [4.45, 7.37, 9.03], [6.03, 9.32, 10.11], [2.93, 6.31, 10.95], [4.06, 8.28, 12.17], [4.92, 5.75, 13.37], [5.0, 8.67, 14.49], [3.39, 6.63, 15.37], [3.38, 9.61, 16.39], [4.98, 7.59, 17.38], [3.41, 5.59, 18.35], [3.42, 8.56, 19.35], [5.0, 6.55, 20.34], [5.01, 9.53, 21.33], [3.44, 7.53, 22.31], [1.89, 5.51, 23.3], [5.02, 8.5, 24.3], [7.57, 8.46, 2.1], [7.56, 5.44, 3.08], [6.0, 7.44, 4.1], [7.59, 9.4, 5.08], [7.61, 6.41, 6.06], [6.03, 8.39, 7.08], [6.06, 5.39, 7.99], [7.6, 7.37, 9.08], [9.22, 9.33, 10.02], [5.96, 6.22, 10.96], [6.73, 8.01, 12.42], [7.96, 5.58, 13.32], [8.1, 8.66, 14.6], [6.53, 6.61, 15.36], [6.52, 9.63, 16.4], [8.12, 7.58, 17.39], [6.56, 5.59, 18.35], [6.56, 8.56, 19.34], [8.14, 6.55, 20.34], [8.16, 9.53, 21.33], [6.59, 7.53, 22.31], [5.04, 5.51, 23.3], [8.17, 8.5, 24.3], [1.33, 3.47, 12.41]]}, "run_times": ["search for forms and paths on the learned potential PET-MAD, 15 runs (127 to 131 atoms): 1 to 4,480 s each on 8 vCPUs (AMD EPYC 9755).", "search for forms and paths on the learned potential PET-MAD, 2 runs (129 to 131 atoms): 1,718 to 2,855 s each on 16 vCPUs (AMD EPYC 9755, Intel Xeon Platinum 8375C).", "force constants on the learned potential PET-MAD, from which DFT's optimiser starts, 5 runs (130 to 131 atoms): 33 to 97 s each on 8 vCPUs (AMD EPYC 9755).", "r²SCAN relaxations of forms, paths and saddles in the DFT code, 6 runs (130 to 131 atoms): 21 to 107 s each on one H100.", "r²SCAN single point, with a search for lower electronic states, in the DFT code, 12 runs (127 to 131 atoms): 31 to 51 s each on one H100.", "PBEsol stresses of the perfect crystal, for its lattice, in the DFT code (1 atoms): 5 s on 16 vCPUs (AMD EPYC).", "PBEsol single point, with a search for lower electronic states, in the DFT code, 9 runs (127 to 131 atoms): 20 to 28 s each on one H100.", "RPBE stresses of the perfect crystal, for its lattice, in the DFT code (1 atoms): 4 s on 16 vCPUs (AMD EPYC).", "RPBE single point, with a search for lower electronic states, in the DFT code, 9 runs (127 to 131 atoms): 16 to 34 s each on one H100.", "r²SCAN single point, with a search for lower electronic states, in the DFT code, 2 runs (128 to 130 atoms): 265 to 606 s each on 16 vCPUs (AMD EPYC).", "PBEsol single point, with a search for lower electronic states, in the DFT code, 2 runs (128 to 130 atoms): 143 to 260 s each on 16 vCPUs (AMD EPYC).", "RPBE single point, with a search for lower electronic states, in the DFT code, 2 runs (128 to 130 atoms): 108 to 254 s each on 16 vCPUs (AMD EPYC).", "r²SCAN relaxations of forms, paths and saddles in the DFT code, 9 runs (127 to 129 atoms): 496 to 3,561 s each on 8 vCPUs (AMD EPYC 9755)."]}